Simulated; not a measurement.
{"formula": "FeB4O7", "space_group": "P2_1/m", "property": "magnetic ground state among collinear orders", "method": {"name": "r²SCAN+U (U = 2.5 eV on Fe)", "program": "dft", "known_error": "On oxides and halides with a U in our tests, it told rightly whether a magnet has a net moment or is an antiferromagnet in 158 of 184, missed measured ordered moments by 0.3 μB on average, and gave an order to 10 of 11 that really have none. Its competing phases and elements may have used one too. Put on one zero, their energies agreed within 0.13 meV per atom in nine of ten, but about one magnetic run in fifty ended in another state."}, "notes": ["The moments are spins alone, and a site's is that within a sphere whose radius is about 0.4 of its atom's shortest bond.", "In our tests on oxides, the gap in r²SCAN with a U missed measured ones by 0.5 eV on average, and was about as often too wide as too narrow.", "With a U, an order of the d orbitals can distort a crystal far more than it really does."], "caution": "Some of these results are doubtful; see the notes after them.", "values": {"magnetic_order": "antiferromagnetic", "kind_of_order_is_decided_in_this_method": true, "net_moment_μB_per_formula_unit": 0.0, "site_moments_μB": {"Fe": [3.45, -3.45]}, "list_of_orders": [{"order": "the ground state's order (spins opposed in half of the Fe–Fe pairs at 3.95 Å, none at 6.32 Å and none at 6.36 Å)", "energy_meV_per_magnetic_atom": -2.5}, {"order": "spins opposed in half of the Fe–Fe pairs at 3.95 Å, all at 6.32 Å and none at 6.36 Å", "energy_meV_per_magnetic_atom": -2.5}, {"order": "spins opposed in half of the Fe–Fe pairs at 3.95 Å, none at 6.32 Å and all at 6.36 Å", "energy_meV_per_magnetic_atom": -2.5}, {"order": "spins opposed in half of the Fe–Fe pairs at 3.95 Å, all at 6.32 Å and all at 6.36 Å", "energy_meV_per_magnetic_atom": -2.5}, {"order": "spins opposed in all of the Fe–Fe pairs at 3.95 Å, none at 6.32 Å and none at 6.36 Å", "energy_meV_per_magnetic_atom": -2.1}, {"order": "parallel spins", "energy_meV_per_magnetic_atom": 0}]}, "structure": {"cell": {"a": 6.322, "b": 5.188, "c": 6.362, "beta": 117.66}, "sites": [["Fe", "2e", 0.2276, 0.25, 0.2258], ["B", "2e", 0.6847, 0.25, 0.9213], ["B", "2e", 0.9188, 0.25, 0.6817], ["B", "4f", 0.296, 0.5002, 0.7056], ["O", "2e", 0.1922, 0.25, 0.756], ["O", "2e", 0.7569, 0.25, 0.1924], ["O", "2e", 0.913, 0.25, 0.9104], ["O", "4f", 0.1913, 0.5228, 0.452], ["O", "4f", 0.4488, 0.5233, 0.1874]], "relaxed_in": "r²SCAN+U (U = 2.5 eV on Fe)", "starting_structure": "a calculated one from the Materials Project"}, "ground_state": {"method": "r²SCAN+U", "program": "dft", "energy_above_hull_meV_per_atom": 7}, "notes_on_the_results": {"notes": ["By their coarse meshes of k-points, the list's energies can be several meV off.", "The crystal's structure is within 0.1 Å of space group Cmcm.", "The crystal's relaxation began in space group Cmcm with 24 atoms in the primitive cell, and didn't keep that symmetry.", "Spins are opposed in half of the Fe–Fe pairs at 3.95 Å and in half at 4.43 Å. The spins form (010) layers 2.6 Å apart, two up and two down.", "This is the lowest state found from 13 collinear starts. The list's distances and energies, per Fe, are from rougher runs with fewer k-points, on the structure relaxed from parallel spins. With the two compared states relaxed and with the full k-points, this state lies 2.5 meV per Fe below parallel spins. The list leaves out further states, from −2.1 up.", "The electrons with a U may settle in several states, and this is the lowest that a search found in this cell. The orbitals with a U have less symmetry than the starting structure, and the atoms were free to follow."]}}